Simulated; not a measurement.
{"formula": "GaAlP2", "space_group": "R3m", "property": "refractive index and optical absorption", "method": {"name": "r²SCAN by independent particles, moved to HSE06's gap, without excitons, local fields, phonons or spin–orbit coupling", "program": "dft", "known_error": "In our tests on 54 crystals with direct gaps over 1.2 eV, it missed the refractive index measured below the gap by 3% on average, while Abbe numbers were about a quarter too high, and absorption near the edge was often only half the measured."}, "notes": ["The onsets share the error of HSE06's gap. In our tests on 150 semiconductors to which it gave 1 to 4 eV, HSE06 missed the measured gap by 0.3 eV on average, and was up to about 1 eV too narrow in ionic ones.", "The remaining notes are on the crystal's structure and ground state.", "The gap in r²SCAN is typically 20 to 30% too narrow, by our tests."], "caution": "Some of these results are doubtful; see the notes after them.", "values": {"refractive_index_at_long_wavelengths": 2.82, "electronic_permittivity": 7.98, "refractive_index_at_589_nm": 3.04, "birefringence_at_long_wavelengths": 0.001, "birefringence_at_589_nm": 0.004, "abbe_number": null, "onset_of_direct_absorption_at_1_per_μm_eV": 2.82, "onset_above_band_gap_eV": 0.57, "onset_of_direct_absorption_at_10_per_μm_eV": 3.61, "direct_absorption_at_589_nm_per_μm": 0, "efficiency_of_an_ideal_solar_cell_0.5_μm_thick_by_direct_absorption_percent": 5.0}, "structure": {"cell": {"a": 3.866, "c": 18.937}, "sites": [["Ga", "3a", 0, 0, 0], ["Al", "3a", 0, 0, 0.4997], ["P", "3a", 0, 0, 0.125], ["P", "3a", 0, 0, 0.6249]], "relaxed_in": "r²SCAN", "starting_structure": "a guess, made by putting other elements into another crystal's structure, and relaxing or resizing it with learned potentials"}, "ground_state": {"method": "r²SCAN", "program": "dft", "energy_above_hull_meV_per_atom": 3, "magnetic_order": "none"}, "notes_on_the_results": {"notes": ["Every transition is moved up by 0.45 eV, which makes the least direct gap 2.74 eV, as in HSE06. The band gap in HSE06 is 2.26 eV, and without phonons nothing is absorbed between the two.", "The transition across r²SCAN's least direct gap, at Γ, is allowed: its Kane energy 2|p|²/m is 6.8 eV, as a mean over polarisations (7.9 across c and 4.7 along c). That is summed over the 3 transitions within about 0.03 eV of the lowest.", "Some polarisation reaches 1 per μm at 2.80 eV, and at 3.03 eV all of them do, a spread of 0.23 eV. By axis, it is first reached at 2.80 eV across c and 3.03 eV along c.", "Up to 10 eV, the mean ε₂, smoothed, has peaks of 32 at 5.2 eV and 15 at 6.5 eV.", "The mean index rises by 0.1914 from 656 to 486 nm, for an Abbe number of 10.7, which doesn't count, since the crystal absorbs at or near those wavelengths.", "Sunlight (AM1.5G) offers 9.6 mA/cm² above the band gap of 2.26 eV, of which a film 500 nm thick on a mirror, with no reflection at its front, absorbs 2.8. With only the radiative loss of a perfect absorber with that gap, a film's efficiency would be 5.0%. That counts only direct absorption. With so indirect a gap a real film also absorbs with a phonon's help, as silicon does, and could be far more efficient."]}, "run_times": {"this_property": ["HSE06 single point with band energies (4 atoms, 108 k-points, bands at 1 k-point): 9 s on 16 vCPUs (Intel Xeon).", "r²SCAN single point with independent-particle optics, 2 runs (4 atoms, 196 k-points): 7 s (1 k-point for the optics, 8 empty bands) and 26 s (17 empty bands) on 4 vCPUs (AMD EPYC).", "Together these used 4.6 vCPU-minutes."]}}